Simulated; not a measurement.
{"formula": "C14H17N5", "space_group": "P-1", "property": "orbital make-up of the electronic states", "method": {"name": "r²SCAN+rVV10, with Löwdin's projections of the states", "program": "our DFT code", "known_error": "In our tests on 61 crystals, our DFT code and VASP agreed within 0.05 eV on a centre and 1 point on a share nine times in ten, but another choice of orbitals often changes a share by 10 to 60% of itself, and typically moves a centre by 0.1 eV, or by 0.3 for an early metal's d and 0.7 for a metal's p."}, "notes": ["Our DFT code projects the states on free atoms' orbitals, made orthogonal by Löwdin's method, and our own script averages over energy, so counts and shares are approximate.", "A shell's centre is the mean energy of the middle 80% of its filled states, over all its element's atoms, and its marks are the means around their 10% and 90% points. Its count includes its share of the bonds, so a formally empty shell has one too.", "Energies are from the valence-band top, and states are counted down to −12 eV. A shell may have gaps between its marks, so its centre is a mean and needn't be a level. Weight in a distant band can pull a mark far out, and the centre too.", "The shares of the highest filled and the lowest empty state are means over any states that are degenerate with them. Those within 0.3 eV can differ, since a flatter band nearby can outweigh that state.", "The rest of the states lies in shells that aren't named, such as most elements' outer s, or in no orbital, as between the atoms.", "The remaining notes are on the crystal's structure and ground state.", "In a crystal of molecules, the gap in r²SCAN+rVV10 was typically 35 to 45% narrower than by G₀W₀ in our tests."], "caution": "Some of these results are doubtful; see the notes after them.", "values": {"filled_shells": {"C 2p": {"electrons_per_atom": 2.8, "centre_eV": -5.62, "lower_mark_eV": -10.0, "upper_mark_eV": -1.9}, "H 1s": {"electrons_per_atom": 0.6, "centre_eV": -6.12, "lower_mark_eV": -10.0, "upper_mark_eV": -3.6}, "N 2p": {"electrons_per_atom": 3.6, "centre_eV": -4.88, "lower_mark_eV": -9.9, "upper_mark_eV": -1.0}}, "shares_within_0.3_eV_of_the_valence_band_top_percent": {"N 2p": 52, "C 2p": 44, "H 1s": 3, "the rest": 2}, "shares_within_0.3_eV_of_the_conduction_band_bottom_percent": {"C 2p": 80, "N 2p": 13, "H 1s": 1, "the rest": 5}, "shares_of_the_highest_filled_state_percent": {"N 2p": 56, "C 2p": 40, "H 1s": 3, "the rest": 1}, "shares_of_the_lowest_empty_state_percent": {"C 2p": 80, "N 2p": 13, "H 1s": 2, "the rest": 6}}, "structure": {"cell": {"a": 5.291, "b": 9.036, "c": 13.344, "alpha": 97.91, "beta": 102.33, "gamma": 95.69}, "sites": [["C", "2i", 0.0092, 0.2694, 0.2114], ["C", "2i", 0.0528, 0.2188, 0.0287], ["C", "2i", 0.1319, 0.7381, 0.9021], ["C", "2i", 0.1685, 0.5742, 0.6568], ["C", "2i", 0.2269, 0.5881, 0.9199], ["C", "2i", 0.3149, 0.8079, 0.2964], ["C", "2i", 0.3112, 0.0655, 0.7974], ["C", "2i", 0.3338, 0.8138, 0.6923], ["C", "2i", 0.3713, 0.1897, 0.4254], ["C", "2i", 0.3933, 0.2184, 0.8196], ["C", "2i", 0.3973, 0.9646, 0.3229], ["C", "2i", 0.4103, 0.9714, 0.7262], ["C", "2i", 0.4192, 0.7186, 0.2277], ["C", "2i", 0.4394, 0.734, 0.6184], ["H", "2i", 0.047, 0.7955, 0.0534], ["H", "2i", 0.0565, 0.8562, 0.5047], ["H", "2i", 0.0466, 0.4717, 0.6588], ["H", "2i", 0.099, 0.1676, 0.2229], ["H", "2i", 0.0618, 0.498, 0.902], ["H", "2i", 0.1299, 0.1141, 0.0439], ["H", "2i", 0.1672, 0.3638, 0.2338], ["H", "2i", 0.1813, 0.1354, 0.5924], ["H", "2i", 0.1635, 0.0192, 0.8335], ["H", "2i", 0.1718, 0.7611, 0.3348], ["H", "2i", 0.2192, 0.3073, 0.0427], ["H", "2i", 0.3013, 0.8259, 0.9202], ["H", "2i", 0.3084, 0.2891, 0.8722], ["H", "2i", 0.3287, 0.5933, 1.0008], ["H", "2i", 0.3332, 0.3835, 0.5199], ["H", "2i", 0.3584, 0.5977, 0.2113], ["H", "2i", 0.3598, 0.5567, 0.8705], ["N", "2i", 0.0949, 0.2085, 0.5484], ["N", "2i", 0.1582, 0.7084, 0.716], ["N", "2i", 0.2729, 0.2708, 0.4967], ["N", "2i", 0.2917, 0.0438, 0.3952], ["N", "2i", 0.3359, 0.5847, 0.5973]], "relaxed_in": "r²SCAN+rVV10", "starting_structure": "a measured one from the Crystallography Open Database"}, "ground_state": {"method": "r²SCAN+rVV10", "program": "our DFT code", "energy_above_hull_meV_per_atom": 163, "magnetic_order": "none"}, "notes_on_the_results": {"notes": ["What a shell has below the lowest energy that is counted, as in the 2s bands of N, O and F, is left out, so its count can be short. That limit may run through a band here, so the marks and centres of H 1s may depend on it."]}, "run_times": {"this_property": ["Our DFT code, r²SCAN+rVV10 single point with density of states (72 atoms, 45 k-points, 385-point k-mesh for the density of states): 2.5 min on 16 vCPUs (AMD EPYC)."]}}